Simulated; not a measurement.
{"formula": "Al2GeSe", "space_group": "I-42d", "property": "effective masses", "method": {"name": "r²SCAN without spin–orbit coupling or phonons, as the bare bands' conductivity masses, averaged over each edge's carriers at 300 K", "program": "The DFT code and BoltzTraP2 26.3.1", "known_error": "In our tests against HSE06 with spin–orbit coupling, r²SCAN's mean masses were 8% off for the electrons of 12 semiconductors and 13% off for the holes of nine, which were mostly too light."}, "notes": ["A carrier's mass is the harmonic mean over directions.", "The distance to the next band is the least at one k-point, among the states within 0.1 eV of the edge.", "Coordinates of k are in the reciprocal axes of the conventional cell.", "The remaining notes are on the crystal's structure and ground state.", "The gap in r²SCAN is typically 20 to 30% too narrow, by our tests."], "values": {"electron_mass_mₑ": 0.41, "electron_masses_by_direction_mₑ": {"in the ab plane": 0.45, "along c": 0.36}, "electron_density_of_states_mass_mₑ": 0.61, "effective_density_of_conduction_states_at_300_K_per_cm3": 1.2e+19, "conduction_bottom_at": "near k = (0, 0, 0.94)", "distance_to_the_next_conduction_band_eV": 0.0, "hole_mass_mₑ": 0.56, "hole_masses_by_direction_mₑ": {"in the ab plane": 0.49, "along c": 0.76}, "hole_density_of_states_mass_mₑ": 2.1, "effective_density_of_valence_states_at_300_K_per_cm3": 7.6e+19, "valence_top_at": "near k = (0.29, 0.29, 0)", "distance_to_the_next_valence_band_eV": 0.0}, "structure": {"cell": {"a": 5.723, "c": 11.576}, "sites": [["Al", "8d", 0.2316, 0.25, 0.125], ["Ge", "4a", 0, 0, 0], ["Se", "4b", 0, 0, 0.5]], "relaxed_in": "r²SCAN", "starting_structure": "a calculated one from the Alexandria database"}, "ground_state": {"method": "r²SCAN", "program": "dft", "energy_above_hull_meV_per_atom": 13, "magnetic_order": "none"}, "run_times": {"this_property": ["r²SCAN single point with band energies, 2 runs (8 atoms, 75 k-points): 3 s (bands at 1 k-point) and 6 s (bands at 30 k-points) on 4 vCPUs (AMD EPYC).", "r²SCAN single point with band energies, 5 runs (8 atoms, 75 k-points): from 8 s (bands at 247 k-points) to 25 s (bands at 320 k-points) on 16 vCPUs, summing to 87 s.", "BoltzTraP2, band interpolation and Boltzmann transport (8 atoms, 5 bands, 669 irreducible k-points): 23 s on 4 vCPUs (AMD EPYC).", "Together these used 25 vCPU-minutes."]}}